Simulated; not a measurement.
{"formula": "Sr2Ni16Al", "space_group": "R3m", "property": "relaxed structure and formation energy", "method": {"name": "r²SCAN", "program": "dft", "known_error": "On magnetic metals in our tests, it missed measured formation enthalpies by 0.08 eV per atom and volumes by 2% on average. Its competing phases and elements may have used any of our builds. Put on one zero, their energies agreed within 0.13 meV per atom in nine of ten, but about one magnetic run in fifty ended in another state."}, "notes": ["A learned potential took the relaxation's first steps, and DFT finished it. No distortion of lower symmetry was looked for, except any that an order of spins or orbitals brings, so the crystal may be unstable against one.", "The hull is built from a list of measured and predicted phases of these elements, in the same method. Most of those were relaxed by a learned potential and then loosely by DFT, which in a few left the potential's cell as it was.", "In our tests the cohesive energies of 22 transition metals missed by 0.4 eV per atom on average, and a compound carries its elements' errors in proportion.", "The states at the Fermi level are averaged over about 0.1 eV.", "A label such as Sr1 counts that element's sites, in the structure's order.", "The formation energy is relative to fcc Sr (ferromagnetic in r²SCAN, unlike the real metal; the moments lower that metal by about 8 meV per Sr atom), ferromagnetic fcc Ni and fcc Al.", "Our list of phases has no other structure of this formula, so none was compared.", "r²SCAN can give a metal moments that are too large, or that the real one lacks, and can choose the wrong order."], "values": {"formation_energy_eV_per_atom": -0.05, "energy_above_hull_meV_per_atom": 52, "cohesive_energy_eV_per_atom": 4.35, "band_gap_eV": 0.0, "states_at_fermi_level_per_eV_per_atom": 0.99, "unenhanced_sommerfeld_coefficient_mJ_per_K2_per_mol_of_atoms": 2.32, "density_g_per_cm3": 7.71, "volume_Å3_per_atom": 12.94, "magnetic_order": "ferromagnetic", "kind_of_order_is_decided_in_this_method": true, "net_moment_μB_per_formula_unit": 7.91, "dimensions_of_bonding": 3, "is_polar": true, "nearest_neighbours_Å": {"Ni–Al": 2.31, "Ni–Ni": 2.37, "Sr–Ni": 2.99}, "neighbours": {"Sr1": "18 Ni at 3.01 to 3.28 Å, 1 Al at 3.12 Å and 1 Sr at 3.70 Å", "Sr2": "19 Ni at 2.99 to 3.25 Å and 1 Sr at 3.70 Å", "Ni1": "1 Al at 2.31 Å, 12 Ni (3 at 2.54, 3 at 2.57 and 6 at 2.67 Å) and 1 Sr at 2.99 Å", "Ni2": "8 Ni at 2.38 to 2.61 Å, 1 Al at 2.55 Å and 3 Sr (1 at 3.06, 1 at 3.15 and 1 at 3.16 Å) [distorted icosahedron]", "Ni3": "9 Ni at 2.37 to 2.57 Å, 1 Al at 2.57 Å and 2 Sr at 3.25 and 3.28 Å [icosahedron]", "Ni4": "9 Ni at 2.39 to 2.61 Å and 3 Sr (1 at 3.01, 1 at 3.10 and 1 at 3.20 Å) [distorted icosahedron]", "Ni5": "9 Ni at 2.37 to 2.67 Å, 1 Al at 2.65 Å and 2 Sr at 3.01 and 3.02 Å [distorted icosahedron]", "Al": "13 Ni at 2.31 to 2.65 Å and 1 Sr at 3.12 Å"}, "lowest_mixture_of_other_formulas": [{"formula": "Ni", "share_of_atoms": 0.526}, {"formula": "Sr2Ni3", "space_group": "P-3m1", "share_of_atoms": 0.263, "formation_energy_eV_per_atom": -0.048, "structure_is_from": "OQMD"}, {"formula": "Ni3Al", "space_group": "Pm-3m", "share_of_atoms": 0.21, "formation_energy_eV_per_atom": -0.424, "structure_is_from": "the Materials Project"}], "energy_above_that_mixture_meV_per_atom": 52}, "structure": {"cell": {"a": 8.384, "c": 12.117}, "sites": [["Sr", "3a", 0, 0, 0], ["Sr", "3a", 0, 0, 0.3052], ["Ni", "3a", 0, 0, 0.5522], ["Ni", "9b", 0.1614, 0.8386, 0.8261], ["Ni", "9b", 0.1672, 0.8328, 0.4833], ["Ni", "9b", 0.1714, 0.8286, 0.1391], ["Ni", "18c", -0.0004, 0.2859, 0.649], ["Al", "3a", 0, 0, 0.7426]], "relaxed_in": "r²SCAN", "before_relaxation": {"source": "a calculated one from the Alexandria database", "space_group": "R3m", "cell": {"a": 8.458, "c": 12.245}, "sites": [["Sr", "3a", 0, 0, 0], ["Sr", "3a", 0, 0, 0.3064], ["Ni", "3a", 0, 0, 0.5522], ["Ni", "9b", 0.1618, 0.8382, 0.8278], ["Ni", "9b", 0.1672, 0.8328, 0.4844], ["Ni", "9b", 0.1711, 0.8289, 0.14], ["Ni", "18c", 0, 0.2871, 0.6503], ["Al", "3a", 0, 0, 0.7428]]}}, "notes_on_the_results": {"notes": ["The relaxed crystal is itself among the listed phases, one from Alexandria."]}, "run_times": {"relaxation_and_ground_state": ["The learned potential PET-OMat, first guess at the structure, which DFT may not use (19 atoms): 9 s on 4 vCPUs (Intel Xeon).", "r²SCAN single point, 2 runs (19 atoms): 49 s (175 k-points, light settings) and 61 s (50 k-points, spin-polarised) on 4 vCPUs (Intel Xeon).", "r²SCAN single point, 31 runs (spin-polarised): from 12 s (19 atoms, 175 k-points, light settings) to 1.8 min (38 atoms, 200 k-points) on 16 vCPUs, summing to 25 min.", "r²SCAN relaxation, 2 runs (spin-polarised, 5 steps): 77 s (19 atoms, 175 k-points) and 2.1 min (38 atoms, 108 k-points) on 16 vCPUs (Intel Xeon).", "r²SCAN single point with band energies (19 atoms, 400 k-points, bands at 110 k-points, spin-polarised): 94 s on 16 vCPUs (Intel Xeon).", "Together these used 8.0 vCPU-hours."]}}